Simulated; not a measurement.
{"formula": "Mg4Te3Se", "space_group": "P-4m2", "property": "phonon-limited carrier mobility", "of": {"carriers": "electrons"}, "method": {"name": "Iterated Boltzmann equation with all phonons and electron–phonon matrix elements in PBEsol at the structure given, dipoles and quadrupoles included, on bands that our own script fitted to HSE06's, with spin–orbit coupling in the bands but not in the permittivities", "program": "ABINIT 10.8.3, and our DFT code for HSE06's bands", "known_error": "It leaves out defects, dopants and two-phonon scattering, and in our tests on ten mobilities it gave 0.7 to 3.2 times the measured value, and typically 1.7 times."}, "notes": ["Values without an axis are means over directions.", "The acoustic phonons' share is that of the resistivity's mean over directions, on the coarser mesh of wavevectors.", "The remaining notes are on the crystal's structure and ground state.", "The gap in r²SCAN+rVV10 is typically 20 to 30% too narrow, by our tests.", "With spin–orbit coupling a gap in r²SCAN+rVV10 is usually too narrow, so it needn't be nearer the real one than the gap without."], "values": {"drift_mobility_300K_cm2_per_V_s": 320, "drift_mobility_by_axis_300K_cm2_per_V_s": {"a": 320, "c": 320}, "weighted_mobility_300K_cm2_per_V_s": 34, "diffusion_coefficient_300K_cm2_per_s": 8.3, "momentum_relaxation_time_300K_fs": 43, "acoustic_branches_share_of_resistance_to_nearest_5_percent": 5, "conductivity_mass_300K_in_electron_masses": 0.24, "density_of_states_mass_of_all_valleys_300K_in_electron_masses": 0.22, "effective_density_of_states_300K_1e19_per_cm3": 0.26, "modelled_seebeck_coefficient_at_1e18_per_cm3_300K_microvolt_per_K": -260, "modelled_highest_power_factor_300K_microwatt_per_cm_K2": 4.0, "electronic_permittivity": 4.8, "static_permittivity": 7.3, "highest_phonon_energy_meV": 38}, "structure": {"cell": {"a": 4.474, "c": 12.545}, "sites": [["Mg", "2g", 0, 0.5, 0.1313], ["Mg", "2g", 0, 0.5, 0.6075], ["Te", "1a", 0, 0, 0], ["Te", "2f", 0.5, 0.5, 0.2622], ["Se", "1d", 0, 0, 0.5]], "relaxed_in": "r²SCAN+rVV10", "starting_structure": "a calculated one from the Materials Project"}, "ground_state": {"method": "r²SCAN+rVV10", "program": "our DFT code", "energy_above_hull_meV_per_atom": 19, "magnetic_order": "none"}, "notes_on_the_results": {"notes": ["Te and Se are ordered here on sites with like surroundings, over which a real sample may mix them at random. The mobility is the ordered model's. Order can split the bands' edges, and scattering by disorder is left out, so the disordered alloy's may be several times lower.", "The electrons lie in one valley at Γ. The band's next minimum is 0.43 eV further from the gap, in one valley at M.", "The permittivities are PBEsol's, with its gap widened by 0.93 eV, as much as HSE06 widens it between PBEsol's edges. 1/ε∞ − 1/ε₀, together with the polar phonons' energy, sets how strongly those of long wavelength scatter. At shorter wavelengths the scattering keeps more of PBEsol's own screening.", "The Seebeck coefficient and the power factor are from a model with these carriers alone, in which the conductivity is a power of the energy, fitted to the Boltzmann equation's solution. The power factor is the highest within the doping that the model covers, at about 3 × 10¹⁸ per cm³. The model leaves out scattering by dopants, screening by their carriers, and phonon drag. In our tests on 19 samples of seven crystals, within the doping that it covers, the model gave 0.3 to 1.4 times the measured Seebeck coefficients, and typically 0.8 times. It gave 1.2 to 6 times four measured power factors.", "With PBEsol's own bands (conductivity mass 0.2 mₑ) and electronic permittivity (5.5), the mobility would be about 1.4 times as high. With a third as many wavevectors for the carriers, the mobility is 4% higher."]}, "run_times": {"this_property": ["ABINIT, PBEsol search for band valleys with its ground state (8 atoms, bands with spin–orbit coupling): 27 min on 32 vCPUs (AMD EPYC).", "ABINIT, PBEsol DFPT electron–phonon coupling with its ground state and iterative Boltzmann mobilities (8 atoms, 32-point q-mesh, k-meshes up to 74×74×28 near the band edge, bands with spin–orbit coupling): 89 min on 60 vCPUs (Intel Xeon)."]}}